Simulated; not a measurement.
{"material": "HfO2 with Al on 18.8% of the cation sites and compensating vacancies on 4.69% of the O sites, stress-free", "series": ["Fluorite oxides with 6 Al on cation sites and 3 anion vacancies, in a cell of 32 formula units, stress-free: the host changes", "HfO2 with 2n Al on cation sites and n anion vacancies, in a cell of 32 formula units, stress-free: the number n changes", "HfO2 with 6 X on cation sites and 3 anion vacancies, in a cell of 32 formula units, stress-free: the element X changes"], "method": "Plane-wave PAW DFT in our DFT code, with static nuclei, in a neutral periodic cell of 32 formula units, Hf26Al6O61. Structures were searched with the learned potential PET-MAD, which also proposed the steps, and relaxed on r²SCAN+rVV10's forces at the k-point (¼, ¼, ¼). Values in r²SCAN, PBEsol and LDA are each relaxed again in that functional, on its own lattice, and HSE06's are single points on the r²SCAN+rVV10 structures. Energies, gaps and charges are taken on four k-points that include Γ, after a search for lower electronic states, which also tries spin in the main method, and in the others if the gap is narrow. A gap is between the last filled and the first empty level there, a defect's included. The smooth cutoff is centred at 570 eV, or 510 eV in HSE06. The cell's edges are free and its angles held. The polar phase's long axis is a, its polar and spacer layers alternate along b, and its polar axis is c. Space groups are those of the pure oxides. The starting state was tested for a plateau by relaxing its atoms further, towards 0.001 eV/Å, and then its cell if they moved, and any fall of over 0.5 meV per formula unit was kept. The reversed states and any minimum on a route weren't tested so. The cations are in one fixed quasi-random arrangement. Coordinations are Hoppe's effective ones, with their weighted bond lengths. The dopants' and vacancies' sites aren't searched again in the reversed state, so it can differ in energy. Uniform reversal is a climbing elastic band on which the rows of anions along c are held in step, as is the ions' net shift along a and b. The atoms are otherwise free. A barrier is its top over the starting state. That top wasn't tested for a second unstable direction, so a lower way may lie beside it. The polarisation is half the charge that a reversal moves along c, by Berry phases. Those phases, and the images' and the reversed state's energies, are at (¼, ¼, ¼). The steepest slope is the field along c at which the band's own path would run downhill throughout. Nothing is relaxed in a field, so it only estimates the intrinsic coercive field. Real films switch by nuclei and moving walls, at lower fields. The free path holds no atoms, and its barrier depends on the cell's size. It was searched with PET-MAD, on which its way between the saddles rests. The other methods have only the saddle that is highest in the main one.", "known_errors": ["The checks against measurements give mean differences, for r²SCAN+rVV10 unless another method is named. Our marks were set beforehand. A value's is in brackets, and changes between compositions or stresses have to be within 50% of their size, with 80% going the right way.", "The polarisation by the tetragonal route, against spontaneous ones inferred from Y-doped HfO2 films: 12% off on 3 values (mark 20%). This met our marks.", "That polarisation, against √3 times the remanent one of (111) HfO2 films with Ce, Y or Zr: 2.1 times as large on 5 values (mark 20%); the changes are 46% off; 2 of 2 go the right way. This missed our marks. A remanent value counts only the part of a film that is polar and switches.", "The steepest slope of a uniform reversal's energy against its polarisation, on the route where it's least, against the coercive fields along c of (111) HfO2 films with Ce, Y or Zr: 7.7 times as large on 5 values (mark 50%). This missed our marks. Films switch by nuclei and moving walls.", "Barriers have no measured values. Other dopants weren't checked, nor the effects of vacancies or strain.", "VASP's r²SCAN+rVV10 differs by 4% on 22 barriers (of 74 meV per formula unit on average).", "In undoped crystals, on 24 barriers (of 106 meV per formula unit on average), the differences from the RPA are 5% for r²SCAN+rVV10, 7% for r²SCAN, 5% for PBEsol, 9% for LDA and 12% for HSE06.", "The free path is searched twice, the second time harder, and the lower sound one is kept. ", "Our DFT code warns that the Berry phases' mesh is coarse, but 2×2×4 k-points changed 15 polarisations by 0.3% at most.", "Another quasi-random arrangement of the dopants changed 48 uniform barriers by 11% on average, and 37 meV per formula unit at most."], "doubts": ["Some of these results are doubtful; see the notes after them."], "starting_state": {"r²SCAN+rVV10": {"a_b_c_A": [5.203, 4.953, 5.017], "volume_per_cation_site_A3": 32.32, "by_element": {"Al": {"coordination": 4.7, "bond_A": 1.876, "bader_charge_e": 2.59}, "Hf": {"coordination": 6.3, "bond_A": 2.107, "bader_charge_e": 2.72}, "O": {"coordination": 3.0, "bond_A": 2.054, "bader_charge_e": -1.41}}, "mean_anion_shifts_from_fluorite_A": {"tetragonal_along_a": 0.356, "polar_along_c": 0.167, "antipolar_along_c": 0.257}}, "gap_eV": {"r²SCAN+rVV10": 4.42, "HSE06": 5.53}}, "uniform_reversal": {"by the tetragonal structure": {"motion": "The threefold oxygens go back through their fluorite sites, and the same layers end polar.", "no_band_to_a_reversed_state": "In r²SCAN+rVV10 the reversed state relaxed to a structure nearer to the tetragonal phase. It ended 0.41 Å rms from the pure tetragonal phase, with 5 atoms over 0.7 Å from its sites, and 13% of the way to the antipolar phase."}, "with the layers changing roles": {"motion": "The spacer layers turn polar as the polar ones turn into spacers. Halfway is the Pbcn structure, or the tetragonal one where the antipolar shift vanishes.", "barrier_meV_per_formula_unit": null, "polarisation_uC_per_cm2": {"r²SCAN+rVV10": 28.0, "PBEsol": 28.5}, "reversed_state's_energy_meV_per_formula_unit": {"r²SCAN+rVV10": 6.0, "PBEsol": 7.2}, "no_field": "The r²SCAN+rVV10 band left this route.", "antipolar_shift_near_halfway_A": {"r²SCAN+rVV10": 0.25, "PBEsol": 0.24}, "r²SCAN+rVV10": {"anions'_mean_travel_against_the_cations_A": 0.302, "effective_charge_of_an_anion_over_that_travel_e": -1.96, "images": {"charge_switched_uC_per_cm2": [0.0, 5.9, 13.2, 23.7, 37.3, 27.0, 27.4, 28.3, 32.2, 36.8, 43.6, 50.3, 56.0], "energy_meV_per_formula_unit": [0.0, 3.4, 10.8, 17.2, 18.8, 18.1, 18.2, 18.4, 18.9, 18.8, 15.9, 9.7, 6.0], "largest_force_left_eV_per_A": 0.04}}, "top": {"r²SCAN+rVV10": {"a_b_c_A": [5.266, 4.953, 5.037], "volume_per_cation_site_A3": 32.84, "by_element": {"Al": {"coordination": 4.7, "bond_A": 1.87, "bader_charge_e": 2.59}, "Hf": {"coordination": 6.0, "bond_A": 2.096, "bader_charge_e": 2.72}, "O": {"coordination": 2.9, "bond_A": 2.044, "bader_charge_e": -1.41}}, "mean_anion_shifts_from_fluorite_A": {"tetragonal_along_a": 0.373, "polar_along_c": -0.008, "antipolar_along_c": 0.247}}, "gap_eV": {"r²SCAN+rVV10": 4.53, "HSE06": 5.68}}}, "across the cation planes": {"motion": "The threefold oxygens go on through a plane of cations, by the Pbcm structure. That moves charge the opposite way to the other two routes.", "barrier_meV_per_formula_unit": {"r²SCAN+rVV10": 159.0, "r²SCAN": 171.1, "PBEsol": 152.2, "LDA": 146.2, "HSE06": 180.4}, "polarisation_uC_per_cm2": {"r²SCAN+rVV10": 85.3, "r²SCAN": 88.3, "PBEsol": 84.0, "LDA": 82.0}, "steepest_slope_as_a_field_there_and_back_MV_per_cm": {"r²SCAN+rVV10": [20.4, 20.5], "r²SCAN": [21.8, 21.1], "PBEsol": [18.9, 19.7], "LDA": [19.1, 21.0]}, "reversed_state's_energy_meV_per_formula_unit": {"r²SCAN+rVV10": -16.1, "r²SCAN": -20.6, "PBEsol": -13.5, "LDA": -11.7}, "r²SCAN+rVV10": {"anions'_mean_travel_against_the_cations_A": 0.9, "effective_charge_of_an_anion_over_that_travel_e": -2.01, "images": {"charge_switched_uC_per_cm2": [0.0, 8.3, 15.6, 26.7, 39.5, 54.8, 69.6, 86.3, 102.8, 118.5, 132.1, 144.0, 154.7, 163.4, 170.7], "energy_meV_per_formula_unit": [0.0, 16.4, 46.9, 78.2, 107.3, 135.2, 154.2, 159.1, 154.4, 135.3, 91.7, 47.7, 13.5, -9.6, -16.1], "largest_force_left_eV_per_A": 0.07}}, "top": {"r²SCAN+rVV10": {"a_b_c_A": [5.176, 4.9, 4.99], "volume_per_cation_site_A3": 31.64, "by_element": {"Al": {"coordination": 4.6, "bond_A": 1.867, "bader_charge_e": 2.59}, "Hf": {"coordination": 6.3, "bond_A": 2.114, "bader_charge_e": 2.71}, "O": {"coordination": 3.0, "bond_A": 2.05, "bader_charge_e": -1.41}}, "mean_anion_shifts_from_fluorite_A": {"tetragonal_along_a": 0.333, "polar_along_c": 0.62, "antipolar_along_c": 0.584}}, "gap_eV": {"r²SCAN+rVV10": 3.59, "HSE06": 4.72}}}}, "lowest_free_path_found": {"search": "PET-MAD relaxed 8 paths, towards 2 reversed states. The one that was kept, by its r²SCAN+rVV10 top, began as the route with the layers changing roles, taken as a moving front. It has 1 high summit in PET-MAD, of which r²SCAN+rVV10 refined 1.", "barrier_meV_per_formula_unit": {"r²SCAN+rVV10": 6.8, "r²SCAN": 3.4, "PBEsol": 7.8, "LDA": 11.0}, "PET-MAD": {"deepest_well_on_the_way_under_both_polar_states_meV_per_formula_unit": 6}, "r²SCAN+rVV10": {"barrier_eV_per_cell": 0.22, "barrier_over_the_lowest_uniform_one": 0.04, "rows_of_oxygen_at_the_top": {"under a fifth of the way": 0, "on their way": 7, "over four fifths of the way": 9}}, "top": {"r²SCAN+rVV10": {"a_b_c_A": [5.24, 4.939, 5.037], "volume_per_cation_site_A3": 32.59, "by_element": {"Al": {"coordination": 4.8, "bond_A": 1.869, "bader_charge_e": 2.59}, "Hf": {"coordination": 6.2, "bond_A": 2.106, "bader_charge_e": 2.72}, "O": {"coordination": 3.0, "bond_A": 2.053, "bader_charge_e": -1.41}}, "mean_anion_shifts_from_fluorite_A": {"tetragonal_along_a": 0.364, "polar_along_c": -0.103, "antipolar_along_c": 0.259}}, "gap_eV": {"r²SCAN+rVV10": 4.49, "HSE06": 5.65}}}, "changes": {"from": "HfO2, stress-free", "the barrier to uniform reversal across the cation planes, in meV per formula unit": {"r²SCAN+rVV10": -8.7, "r²SCAN": -10.9, "PBEsol": -18.3, "LDA": -20.0, "HSE06": -19.7, "methods_agree_on_the_sign": "yes"}, "the barrier on the lowest free path found, in meV per formula unit": {"r²SCAN+rVV10": -54.1, "r²SCAN": -62.0, "PBEsol": -52.2, "LDA": -48.7, "methods_agree_on_the_sign": "yes", "note": "The two paths lead to different reversed states, by different routes, which the methods can rank differently."}, "the polarisation that reverses across the cation planes, in μC/cm²": {"r²SCAN+rVV10": 17.1, "r²SCAN": 19.0, "PBEsol": 16.3, "LDA": 14.6, "methods_agree_on_the_sign": "yes"}}, "r²SCAN+rVV10_structure_at_the_top_across_the_cation_planes": {"cell_A": [[10.353, 0.0, 0.0], [0.0, 9.8, 0.0], [0.0, 0.0, 9.98]], "fractional_positions": {"Al": "0.9842 0.0372 0.9718; 0.2748 0.4836 0.2364; 0.4749 0.1966 0.2264; 0.5025 0.5085 0.4791; 0.4821 0.7568 0.6385; 0.7545 0.5102 0.2239", "Hf": "0.0147 0.0169 0.4678; 0.9887 0.2514 0.2182; 0.9772 0.2395 0.7214; 0.0181 0.5115 0.9673; 0.0211 0.5157 0.4752; 0.9929 0.7355 0.2291; 0.9862 0.7455 0.7175; 0.2262 0.0148 0.2431; 0.2357 0.0084 0.7004; 0.2570 0.2264 0.9603; 0.2776 0.2484 0.4846; 0.2361 0.5075 0.7205; 0.2708 0.7039 0.9826; 0.2650 0.7373 0.4688; 0.5078 0.0120 0.9855; 0.5224 0.0139 0.4703; 0.4843 0.2499 0.7254; 0.5176 0.5031 0.9585; 0.4690 0.7449 0.2231; 0.7324 0.0083 0.2275; 0.7326 0.0179 0.7057; 0.7552 0.2351 0.9828; 0.7549 0.2674 0.4510; 0.7312 0.5376 0.7234; 0.7693 0.7376 0.9936; 0.7791 0.7473 0.4647", "O": "0.1174 0.1253 0.0942; 0.1284 0.1656 0.3515; 0.1235 0.1611 0.5972; 0.1118 0.1183 0.8531; 0.1114 0.4108 0.2142; 0.2007 0.4319 0.4994; 0.0484 0.4300 0.7267; 0.1939 0.4188 0.9433; 0.1177 0.6529 0.0962; 0.1290 0.6421 0.3516; 0.1290 0.6551 0.6031; 0.1264 0.6619 0.8483; 0.0477 0.9285 0.2513; 0.2048 0.9364 0.4608; 0.0567 0.9268 0.6781; 0.3646 0.1008 0.1038; 0.3778 0.1053 0.3518; 0.3822 0.1016 0.5966; 0.3635 0.0731 0.8499; 0.3710 0.3373 0.2305; 0.4538 0.3407 0.5180; 0.2943 0.3090 0.7177; 0.4384 0.3141 0.9341; 0.3693 0.5777 0.1059; 0.3920 0.5859 0.3502; 0.3862 0.6013 0.5973; 0.3699 0.5953 0.8513; 0.2895 0.8182 0.2377; 0.4565 0.8139 0.4511; 0.3211 0.8281 0.6828; 0.4234 0.8271 0.0169; 0.6076 0.1575 0.1051; 0.6148 0.1621 0.3432; 0.6299 0.1617 0.5932; 0.6201 0.1339 0.8486; 0.6582 0.4539 0.3953; 0.5636 0.4342 0.7548; 0.6906 0.4207 0.9943; 0.6267 0.6274 0.1393; 0.6208 0.6449 0.5677; 0.6324 0.6609 0.8620; 0.5463 0.9314 0.2354; 0.7059 0.9357 0.4469; 0.5626 0.9142 0.6714; 0.6833 0.9191 0.0078; 0.8685 0.1008 0.0963; 0.8713 0.1131 0.3426; 0.8736 0.1123 0.5885; 0.8660 0.1056 0.8445; 0.8066 0.3373 0.2217; 0.9411 0.3363 0.4494; 0.8027 0.3471 0.6964; 0.9428 0.3227 0.9822; 0.8770 0.5937 0.0990; 0.8722 0.5959 0.3404; 0.8769 0.6027 0.5911; 0.8769 0.6135 0.8484; 0.8011 0.8155 0.2354; 0.9555 0.8186 0.4675; 0.8045 0.8280 0.6921; 0.9478 0.8567 0.9701"}}, "notes_on_the_results": {"doubts": ["The cell that is listed as the polar phase is strongly distorted, and lies 30% of the way to the tetragonal phase. The other energies count from it.", "In r²SCAN, the reversed state of the route with the layers changing roles relaxed to a structure nearer to the Pbcn phase. It ended 0.38 Å rms from the pure Pbcn phase, with 2 atoms over 0.7 Å from its sites, and 43% of the way to the tetragonal phase.", "In LDA, the reversed state of the route with the layers changing roles relaxed to a structure nearer to the tetragonal phase. It ended 0.44 Å rms from the pure tetragonal phase, with 14 atoms over 0.7 Å from its sites, and 21% of the way to the polar phase.", "In r²SCAN+rVV10 the band with the layers changing roles doubles back, so its top (18.9 meV per formula unit) isn't counted as this route's barrier, and nor are the other methods'.", "The structure found as the free path's top lies no higher than an end of its path in HSE06 (1.3 meV per formula unit), so it's no top there, and isn't given as a barrier."]}, "run_times": ["tighter r²SCAN+rVV10 relaxations of the phases in our DFT code, 14 runs (93 atoms): 93 to 283 s each on 8 vCPUs (Intel Xeon).", "one route's r²SCAN+rVV10 relaxations and elastic bands in our DFT code, with starts and steps from PET-MAD, 3 runs (93 atoms): 889 to 1,891 s each on 4 vCPUs (AMD EPYC).", "one route's r²SCAN+rVV10 relaxations and elastic bands in our DFT code, with starts and steps from PET-MAD (93 atoms): 1,363 s on 8 vCPUs (AMD EPYC).", "a search for paths with PET-MAD, and its r²SCAN+rVV10 saddles in our DFT code (93 atoms): 738 s on 8 vCPUs (AMD EPYC).", "a search for paths with PET-MAD, and its r²SCAN+rVV10 saddles in our DFT code (93 atoms): 1,053 s on 16 vCPUs (AMD EPYC).", "r²SCAN+rVV10 single points in our DFT code, with a search for lower electronic states and Bader charges (93 atoms): 1,059 s on 16 vCPUs (AMD EPYC).", "the phases, bands and saddle relaxed again in r²SCAN, in our DFT code, with steps from PET-MAD (93 atoms): 1,485 s on 8 vCPUs (AMD EPYC).", "tighter r²SCAN relaxations of the phases in our DFT code (93 atoms): 619 s on 8 vCPUs (AMD EPYC).", "r²SCAN single points in our DFT code, with a search for lower electronic states (93 atoms): 413 s on 16 vCPUs (AMD EPYC).", "the phases, bands and saddle relaxed again in PBEsol, in our DFT code, with steps from PET-MAD (93 atoms): 1,462 s on 8 vCPUs (AMD EPYC).", "tighter PBEsol relaxations of the phases in our DFT code (93 atoms): 431 s on 8 vCPUs (AMD EPYC).", "PBEsol single points in our DFT code, with a search for lower electronic states (93 atoms): 108 s on 16 vCPUs (AMD EPYC).", "the phases, bands and saddle relaxed again in LDA, in our DFT code, with steps from PET-MAD (93 atoms): 1,307 s on 8 vCPUs (AMD EPYC).", "tighter LDA relaxations of the phases in our DFT code (93 atoms): 138 s on 8 vCPUs (AMD EPYC).", "LDA single points in our DFT code, with a search for lower electronic states (93 atoms): 65 s on 16 vCPUs (AMD EPYC).", "HSE06 single points in our DFT code, with a search for lower electronic states (93 atoms): 60 s on one H200.", "r²SCAN+rVV10 single points in our DFT code, with a search for lower electronic states and Berry phases (93 atoms): 1,110 s on 8 vCPUs (AMD EPYC).", "r²SCAN single points in our DFT code, with a search for lower electronic states and Berry phases (93 atoms): 343 s on 16 vCPUs (AMD EPYC).", "PBEsol single points in our DFT code, with a search for lower electronic states and Berry phases (93 atoms): 331 s on 16 vCPUs (AMD EPYC).", "LDA single points in our DFT code, with a search for lower electronic states and Berry phases (93 atoms): 133 s on 16 vCPUs (AMD EPYC).", "r²SCAN+rVV10 single points in our DFT code, with a search for lower electronic states, 2 runs (93 atoms): 201 to 271 s each on 8 vCPUs (AMD EPYC).", "HSE06 single points in our DFT code, with a search for lower electronic states (93 atoms): 15 s on one H100."]}